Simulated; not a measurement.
{"formula": "AuGeTe", "space_group": "Pca2_1", "property": "plasma frequency and Fermi velocity", "method": {"name": "r²SCAN", "program": "The DFT code and BoltzTraP2 26.3.1", "known_error": "In our tests on 28 metals, its plasma frequencies missed the measured ones by 13% in the median and were mostly too high, most of all in the magnets Fe and FeSn, at 1.7 and 2.6 times the measured."}, "notes": ["BoltzTraP2 interpolated the bands from 855 irreducible k-points. The sums over the Fermi surface are at 300 K, without spin–orbit coupling. The plasma frequency is Drude's, unscreened. All electrons are taken to have one mean free path λ, which isn't calculated. Correlations that make electrons heavier are left out."], "caution": "The crystal's structure or ground state is in some doubt; see the notes after the results.", "structure": {"cell": {"a": 6.517, "b": 6.644, "c": 6.53}, "sites": [["Au", "4a", 0.0171, 0.2225, 0], ["Ge", "4a", 0.1173, 0.1228, 0.3738], ["Te", "4a", 0.1194, 0.635, 0.1123]], "relaxed_in": "r²SCAN", "starting_structure": "a calculated one from the Alexandria database"}, "values": {"plasma_frequency_eV": 3.86, "rms_fermi_velocity_1e5_m_per_s": 5.34, "resistivity_times_mean_free_path_1e-16_ohm_m2": 19.3, "lowest_plasma_frequency_eV": 3.59, "highest_plasma_frequency_eV": 4.03, "resistivity_times_mean_free_path_along_best_axis_1e-16_ohm_m2": 18.1, "resistivity_times_mean_free_path_along_worst_axis_1e-16_ohm_m2": 21.7}, "ground_state": {"method": "r²SCAN", "program": "dft", "energy_above_hull_meV_per_atom": 44, "magnetic_order": "none"}, "notes_on_the_results": {"notes": ["The plasma frequency is 4.03 eV along c, 3.94 along b and 3.59 along a, with a root mean square of 3.86. On their own k-mesh, these sums have 0.47 states per eV and atom at the Fermi level.", "The resistivity times λ is 18.1 × 10⁻¹⁶ Ω m² along b, 18.6 along c and 21.7 along a, with a harmonic mean of 19.3.", "The remaining notes are on the crystal's structure and ground state.", "Another structure of this formula, one from Alexandria in space group Pmn2_1, lies 9 meV per atom below the crystal."]}, "run_times": {"this_property": ["r²SCAN single point with band energies, 7 runs (12 atoms, 150 k-points): from 15 s (bands at 54 k-points) to 61 s (bands at 855 k-points) on 16 vCPUs (AMD EPYC), summing to 4.2 min.", "BoltzTraP2, band interpolation and Boltzmann transport, 4 runs (12 atoms, 4 bands): from 3 s (54 irreducible k-points) to 5 s (855 irreducible k-points) on 4 vCPUs (Intel Xeon), summing to 14 s.", "Together these used 68 vCPU-minutes."]}}